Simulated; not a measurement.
{"series": "Responses to fields and strains: Wurtzites with 24 Ga on cation sites, in a cell of 48 formula units, stress-free", "what_changes": "the host", "about": "These values are gathered from the members' own records, and the series may have further members that aren't given here. A pair of members is compared in the methods that have both. The methods disagree on it if two put it in opposite orders, each by more than any stated margin, and it's otherwise too close to tell if one is within that margin. Signs are counted likewise. A percentage is null where the mean size is within the margin. Agreement between methods doesn't show that they're right.", "quantities": [{"quantity": "the wurtzite phase's static permittivity along c", "methods_and_checks": ["DFT, for one domain at 0 K, from structures that the learned potential PET-MAD proposed. Each functional has its own relaxations. Against measurements, the static permittivity of stress-free cells in r²SCAN+rVV10 had errors of −35 to +15% (9 values) in AlN and its alloys."], "members": [{"member": "AlN", "r²SCAN+rVV10": 9.72, "r²SCAN": 9.78, "PBEsol": 10.34, "LDA": 9.99, "HSE06": 9.62}, {"member": "Al0.75Sc0.25N", "r²SCAN+rVV10": 12.2, "r²SCAN": 12.25, "PBEsol": 12.91, "LDA": 12.57, "HSE06": 11.92}, {"member": "Al0.67Sc0.33N", "r²SCAN+rVV10": 12.99, "r²SCAN": 13.02, "PBEsol": 13.74, "LDA": 13.42, "HSE06": 12.62}, {"member": "Al0.83Sc0.17N", "r²SCAN+rVV10": 11.22, "r²SCAN": 11.28, "PBEsol": 11.88, "LDA": 11.53, "HSE06": 11.02}], "agreement": {"margin": 0.05, "all methods": {"on_each_member's_sign": {"agree": 4, "disagree": 0}, "on_each_pair's_order": {"agree": 6, "disagree": 0}}, "r²SCAN against r²SCAN+rVV10": {"on_each_member's_sign": {"agree": 4, "disagree": 0}, "on_each_pair's_order": {"agree": 6, "disagree": 0}, "mean_difference": 0.05, "mean_absolute_difference_as_percent_of_the_mean_size": 0.4, "mean_absolute_difference_in_changes_between_members_as_percent_of_their_mean_size": 0.9}, "PBEsol against r²SCAN+rVV10": {"on_each_member's_sign": {"agree": 4, "disagree": 0}, "on_each_pair's_order": {"agree": 6, "disagree": 0}, "mean_difference": 0.685, "mean_absolute_difference_as_percent_of_the_mean_size": 5.9, "mean_absolute_difference_in_changes_between_members_as_percent_of_their_mean_size": 4.1}, "LDA against r²SCAN+rVV10": {"on_each_member's_sign": {"agree": 4, "disagree": 0}, "on_each_pair's_order": {"agree": 6, "disagree": 0}, "mean_difference": 0.345, "mean_absolute_difference_as_percent_of_the_mean_size": 3.0, "mean_absolute_difference_in_changes_between_members_as_percent_of_their_mean_size": 5.0}, "HSE06 against r²SCAN+rVV10": {"on_each_member's_sign": {"agree": 4, "disagree": 0}, "on_each_pair's_order": {"agree": 6, "disagree": 0}, "mean_difference": -0.238, "mean_absolute_difference_as_percent_of_the_mean_size": 2.1, "mean_absolute_difference_in_changes_between_members_as_percent_of_their_mean_size": 8.2}}}, {"quantity": "the wurtzite phase's e33, in C/m²", "methods_and_checks": ["DFT, for one domain at 0 K, from structures that the learned potential PET-MAD proposed. Each functional has its own relaxations. Against measurements, the constants e of stress-free cells in r²SCAN+rVV10 had errors of −13 to +24% (14 values) in AlN and its alloys."], "members": [{"member": "AlN", "r²SCAN+rVV10": 1.08, "r²SCAN": 1.03, "PBEsol": 1.09, "LDA": 1.15, "HSE06": 1.08}, {"member": "Al0.75Sc0.25N", "r²SCAN+rVV10": 1.69, "r²SCAN": 1.61, "PBEsol": 1.68, "LDA": 1.79, "HSE06": 1.65}, {"member": "Al0.67Sc0.33N", "r²SCAN+rVV10": 1.89, "r²SCAN": 1.78, "PBEsol": 1.88, "LDA": 2.0, "HSE06": 1.81}, {"member": "Al0.83Sc0.17N", "r²SCAN+rVV10": 1.42, "r²SCAN": 1.35, "PBEsol": 1.42, "LDA": 1.5, "HSE06": 1.41}], "agreement": {"margin": 0.015, "all methods": {"on_each_member's_sign": {"agree": 4, "disagree": 0}, "on_each_pair's_order": {"agree": 6, "disagree": 0}}, "r²SCAN against r²SCAN+rVV10": {"on_each_member's_sign": {"agree": 4, "disagree": 0}, "on_each_pair's_order": {"agree": 6, "disagree": 0}, "mean_difference": -0.0775, "mean_absolute_difference_as_percent_of_the_mean_size": 5.1, "mean_absolute_difference_in_changes_between_members_as_percent_of_their_mean_size": 7.0}, "PBEsol against r²SCAN+rVV10": {"on_each_member's_sign": {"agree": 4, "disagree": 0}, "on_each_pair's_order": {"agree": 6, "disagree": 0}, "mean_difference": -0.0025, "mean_absolute_difference_as_percent_of_the_mean_size": 0.5, "mean_absolute_difference_in_changes_between_members_as_percent_of_their_mean_size": 2.6}, "LDA against r²SCAN+rVV10": {"on_each_member's_sign": {"agree": 4, "disagree": 0}, "on_each_pair's_order": {"agree": 6, "disagree": 0}, "mean_difference": 0.09, "mean_absolute_difference_as_percent_of_the_mean_size": 5.9, "mean_absolute_difference_in_changes_between_members_as_percent_of_their_mean_size": 5.2}, "HSE06 against r²SCAN+rVV10": {"on_each_member's_sign": {"agree": 4, "disagree": 0}, "on_each_pair's_order": {"agree": 6, "disagree": 0}, "mean_difference": -0.0325, "mean_absolute_difference_as_percent_of_the_mean_size": 2.1, "mean_absolute_difference_in_changes_between_members_as_percent_of_their_mean_size": 10.0}}}, {"quantity": "the wurtzite phase's d33 with its plane clamped, in pm/V", "methods_and_checks": ["DFT, for one domain at 0 K, from structures that the learned potential PET-MAD proposed. Each functional has its own relaxations. Against measurements, the constants d of stress-free cells in r²SCAN+rVV10 had errors of −22 to +28% (9 values) in AlN and its alloys."], "members": [{"member": "AlN", "r²SCAN+rVV10": 2.67, "r²SCAN": 2.56, "PBEsol": 2.88, "LDA": 2.87, "HSE06": 2.71}, {"member": "Al0.75Sc0.25N", "r²SCAN+rVV10": 6.29, "r²SCAN": 5.97, "PBEsol": 6.67, "LDA": 6.78, "HSE06": 6.11}, {"member": "Al0.67Sc0.33N", "r²SCAN+rVV10": 8.14, "r²SCAN": 7.59, "PBEsol": 8.6, "LDA": 8.87, "HSE06": 7.68}, {"member": "Al0.83Sc0.17N", "r²SCAN+rVV10": 4.59, "r²SCAN": 4.38, "PBEsol": 4.88, "LDA": 4.92, "HSE06": 4.54}], "agreement": {"margin": 0.05, "all methods": {"on_each_member's_sign": {"agree": 4, "disagree": 0}, "on_each_pair's_order": {"agree": 6, "disagree": 0}}, "r²SCAN against r²SCAN+rVV10": {"on_each_member's_sign": {"agree": 4, "disagree": 0}, "on_each_pair's_order": {"agree": 6, "disagree": 0}, "mean_difference": -0.298, "mean_absolute_difference_as_percent_of_the_mean_size": 5.5, "mean_absolute_difference_in_changes_between_members_as_percent_of_their_mean_size": 7.9}, "PBEsol against r²SCAN+rVV10": {"on_each_member's_sign": {"agree": 4, "disagree": 0}, "on_each_pair's_order": {"agree": 6, "disagree": 0}, "mean_difference": 0.335, "mean_absolute_difference_as_percent_of_the_mean_size": 6.2, "mean_absolute_difference_in_changes_between_members_as_percent_of_their_mean_size": 4.6}, "LDA against r²SCAN+rVV10": {"on_each_member's_sign": {"agree": 4, "disagree": 0}, "on_each_pair's_order": {"agree": 6, "disagree": 0}, "mean_difference": 0.437, "mean_absolute_difference_as_percent_of_the_mean_size": 8.1, "mean_absolute_difference_in_changes_between_members_as_percent_of_their_mean_size": 9.7}, "HSE06 against r²SCAN+rVV10": {"on_each_member's_sign": {"agree": 4, "disagree": 0}, "on_each_pair's_order": {"agree": 6, "disagree": 0}, "mean_difference": -0.163, "mean_absolute_difference_as_percent_of_the_mean_size": 3.4, "mean_absolute_difference_in_changes_between_members_as_percent_of_their_mean_size": 9.0}}}, {"quantity": "the wurtzite phase's thickness coupling kt², in %", "methods_and_checks": ["DFT, for one domain at 0 K, from structures that the learned potential PET-MAD proposed. Each functional has its own relaxations. Against measurements, the coupling of stress-free cells in r²SCAN+rVV10 had errors of −4 to +94% (7 values) in AlN and its alloys."], "members": [{"member": "AlN", "r²SCAN+rVV10": 3.2, "r²SCAN": 2.9, "PBEsol": 3.3, "LDA": 3.6, "HSE06": 3.3}, {"member": "Al0.75Sc0.25N", "r²SCAN+rVV10": 9.0, "r²SCAN": 8.1, "PBEsol": 8.9, "LDA": 9.8, "HSE06": 8.7}, {"member": "Al0.67Sc0.33N", "r²SCAN+rVV10": 11.8, "r²SCAN": 10.5, "PBEsol": 11.7, "LDA": 13.0, "HSE06": 11.1}, {"member": "Al0.83Sc0.17N", "r²SCAN+rVV10": 6.2, "r²SCAN": 5.6, "PBEsol": 6.2, "LDA": 6.7, "HSE06": 6.1}], "agreement": {"margin": 0.15, "all methods": {"on_each_member's_sign": {"agree": 4, "disagree": 0}, "on_each_pair's_order": {"agree": 6, "disagree": 0}}, "r²SCAN against r²SCAN+rVV10": {"on_each_member's_sign": {"agree": 4, "disagree": 0}, "on_each_pair's_order": {"agree": 6, "disagree": 0}, "mean_difference": -0.775, "mean_absolute_difference_as_percent_of_the_mean_size": 10.3, "mean_absolute_difference_in_changes_between_members_as_percent_of_their_mean_size": 11.5}, "PBEsol against r²SCAN+rVV10": {"on_each_member's_sign": {"agree": 4, "disagree": 0}, "on_each_pair's_order": {"agree": 6, "disagree": 0}, "mean_difference": -0.025, "mean_absolute_difference_as_percent_of_the_mean_size": 1.0, "mean_absolute_difference_in_changes_between_members_as_percent_of_their_mean_size": 2.4}, "LDA against r²SCAN+rVV10": {"on_each_member's_sign": {"agree": 4, "disagree": 0}, "on_each_pair's_order": {"agree": 6, "disagree": 0}, "mean_difference": 0.725, "mean_absolute_difference_as_percent_of_the_mean_size": 9.6, "mean_absolute_difference_in_changes_between_members_as_percent_of_their_mean_size": 9.4}, "HSE06 against r²SCAN+rVV10": {"on_each_member's_sign": {"agree": 4, "disagree": 0}, "on_each_pair's_order": {"agree": 6, "disagree": 0}, "mean_difference": -0.25, "mean_absolute_difference_as_percent_of_the_mean_size": 4.0, "mean_absolute_difference_in_changes_between_members_as_percent_of_their_mean_size": 9.1}}}, {"quantity": "the wurtzite phase's C33, in GPa", "methods_and_checks": ["DFT, for one domain at 0 K, from structures that the learned potential PET-MAD proposed. Each functional has its own relaxations. Against measurements, the stiffness of stress-free cells in r²SCAN+rVV10 had errors of −16 to +14% (19 values) in AlN and its alloys."], "members": [{"member": "AlN", "r²SCAN+rVV10": 404.0, "r²SCAN": 401.0, "PBEsol": 378.0, "LDA": 400.0, "HSE06": 401.0}, {"member": "Al0.75Sc0.25N", "r²SCAN+rVV10": 269.0, "r²SCAN": 269.0, "PBEsol": 252.0, "LDA": 264.0, "HSE06": 271.0}, {"member": "Al0.67Sc0.33N", "r²SCAN+rVV10": 232.0, "r²SCAN": 234.0, "PBEsol": 218.0, "LDA": 226.0, "HSE06": 236.0}, {"member": "Al0.83Sc0.17N", "r²SCAN+rVV10": 309.0, "r²SCAN": 309.0, "PBEsol": 291.0, "LDA": 305.0, "HSE06": 310.0}], "agreement": {"margin": 1.5, "all methods": {"on_each_member's_sign": {"agree": 4, "disagree": 0}, "on_each_pair's_order": {"agree": 6, "disagree": 0}}, "r²SCAN against r²SCAN+rVV10": {"on_each_member's_sign": {"agree": 4, "disagree": 0}, "on_each_pair's_order": {"agree": 6, "disagree": 0}, "mean_difference": -0.25, "mean_absolute_difference_as_percent_of_the_mean_size": 0.4, "mean_absolute_difference_in_changes_between_members_as_percent_of_their_mean_size": 2.7}, "PBEsol against r²SCAN+rVV10": {"on_each_member's_sign": {"agree": 4, "disagree": 0}, "on_each_pair's_order": {"agree": 6, "disagree": 0}, "mean_difference": -18.8, "mean_absolute_difference_as_percent_of_the_mean_size": 6.2, "mean_absolute_difference_in_changes_between_members_as_percent_of_their_mean_size": 6.7}, "LDA against r²SCAN+rVV10": {"on_each_member's_sign": {"agree": 4, "disagree": 0}, "on_each_pair's_order": {"agree": 6, "disagree": 0}, "mean_difference": -4.75, "mean_absolute_difference_as_percent_of_the_mean_size": 1.6, "mean_absolute_difference_in_changes_between_members_as_percent_of_their_mean_size": 1.3}, "HSE06 against r²SCAN+rVV10": {"on_each_member's_sign": {"agree": 4, "disagree": 0}, "on_each_pair's_order": {"agree": 6, "disagree": 0}, "mean_difference": 1.0, "mean_absolute_difference_as_percent_of_the_mean_size": 0.8, "mean_absolute_difference_in_changes_between_members_as_percent_of_their_mean_size": 4.0}}}]}